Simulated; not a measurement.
{"formula": "Sr3CaF8", "space_group": "I4/mmm", "property": "large polarons", "method": {"name": "r²SCAN, by Fröhlich's model and Feynman's solution of it, from the band masses, the Born charges and the vibrations at Γ", "program": "dft", "known_error": "In our tests on six simple semiconductors and halides, the electrons' coupling lay within 20% of the value that follows from measurements in five (listed by Devreese, arXiv:cond-mat/0004497) and was half of it in CuCl (whose measured phonon we took from memory), and holes, edges of d or f bands and compounds of Pb, Bi or Po weren't tested."}, "notes": ["Masses are in electron masses, at the polar phonons' energy from each band edge, and α is the Fröhlich coupling. The model leaves out short-range forces, which can trap a carrier whatever its α.", "Here k is in the reciprocal vectors of the cell that is given.", "The remaining notes are on the crystal's structure and ground state.", "The gap of a halide in r²SCAN is typically 25 to 35% too narrow, by our tests."], "caution": "Some of these results are doubtful; see the notes after them.", "structure": {"cell": {"a": 5.707, "c": 11.401}, "sites": [["Sr", "2a", 0, 0, 0], ["Sr", "4d", 0, 0.5, 0.25], ["Ca", "2b", 0, 0, 0.5], ["F", "16m", 0.243, 0.243, 0.3781]], "relaxed_in": "r²SCAN", "starting_structure": "a calculated one from the Alexandria database"}, "values": {"electron_frohlich_coupling": 3.86, "electron_polaron_binding_meV": 205, "electron_polaron_mass_m_e": 1.3, "hole_frohlich_coupling": null, "hole_polaron_binding_meV": null, "hole_polaron_mass_m_e": null, "mean_longitudinal_polar_phonon_meV": 50}, "ground_state": {"method": "r²SCAN", "program": "dft", "energy_above_hull_meV_per_atom": 10, "magnetic_order": "none"}, "notes_on_the_results": {"notes": ["ε∞ is 2.17 and ε₀ is 6.96, and 1/ε∞ − 1/ε₀, as a mean over directions, is 0.317. The longitudinal polar modes that screen most lie at about 51 meV.", "Electrons, at Γ: the conductivity mass is 0.55, and α uses ⟨√m⟩² = 0.55. Summed over the polar modes, α is 3.86, and with a mean phonon of 50 meV the length √(ħ/2mω) is 11.8 Å. The polaron is bound by 205 meV, and its mass is 1.3.", "Holes, at the zone-boundary point k = (0, 0, 1): the conductivity mass is 2.7, and α uses ⟨√m⟩² = 3.4, over 2 bands. Summed over the polar modes, α is 9.66, and with a mean phonon of 50 meV the length √(ħ/2mω) is 4.7 Å. The polaron is bound by 643 meV, and its mass is 510. With the band's anisotropy, the coupling is taken to add to the polaron's mass as α = 11.10 would in a round band. The bands' mixing, which is left out, would make the polaron heavier. By direction and band, the masses run from about 1.2 to 7.8 or more, so one mass stands for them only roughly. The polaron's binding and mass are unsure, since so strongly coupled a carrier may well trap itself and hop, which a large polaron's model doesn't describe. None of these numbers for the holes counts as a value, since in r²SCAN another valley at Γ, or a flat stretch of the band, lies within 0.05 eV of their edge, and the model leaves that out."]}, "run_times": {"this_property": ["r²SCAN DFPT Γ-point phonons, permittivity and Born charges with their ground state (12 atoms, 75 k-points, further k-points of its own for the field's response): 17 s on 16 vCPUs (Intel Xeon).", "r²SCAN single point with band energies, 5 runs (12 atoms, 75 k-points): from 6 s (bands at 8 k-points) to 25 s (bands at 49 k-points) on 4 vCPUs (Intel Xeon), summing to 64 s.", "Together these used 8.8 vCPU-minutes."]}}